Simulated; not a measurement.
{"material": "amorphous Si₆₀H₂₇N₁₃ at 1.966 g/cm³", "nominal_atomic_percent": {"H": 27.0, "N": 13.0, "Si": 60.0}, "how_its_cells_were_made": "Learned potentials (NEPs) cooled 6 melts of about 123 atoms (starting temperature 2700 to 3300 K) at 6 to 29 K/ps, at the stated density. Of several coolings of each, the amorphous one of lowest energy was annealed by the learned potential PET-MAD. The amorphous ones were 6 from NEP89. VASP, in r²SCAN+rVV10 without spin, then relaxed each glass's atoms at 0 K. Springs hindered gas molecules from forming while it was hot. The density is an input. So fast a quench leaves far more dangling bonds than a real film has, and the composition may really crystallise or unmix.", "cell": "Number 3 of 6. One cell's values scatter about the glass's.", "atoms_in_the_cell": {"H": 34, "N": 16, "Si": 75}, "structure": {"method": "A learned potential's quench, last relaxed in r²SCAN+rVV10 by our DFT code.", "cubic_cell_side_angstrom": 12.594, "positions_angstrom": {"H": [[5.06, 2.66, 12.52], [2.15, 8.29, 2.99], [6.87, 1.12, 0.96], [1.92, 5.98, 12.36], [4.38, 12.26, 4.98], [10.67, 2.17, 3.52], [1.92, 10.5, 5.14], [5.28, 12.29, 10.86], [0.47, 5.47, 2.04], [1.04, 8.72, 1.8], [5.58, 0.87, 2.71], [6.11, 0.64, 7.52], [5.1, 10.48, 9.53], [3.46, 4.67, 1.02], [6.98, 3.47, 3.41], [6.46, 2.56, 4.98], [2.29, 1.26, 3.24], [4.24, 8.26, 9.48], [3.74, 7.63, 1.04], [4.92, 6.42, 3.29], [3.89, 8.96, 5.22], [2.55, 11.52, 2.96], [1.41, 7.97, 4.8], [4.1, 2.46, 4.29], [5.55, 10.55, 5.91], [3.7, 1.04, 8.28], [2.82, 2.12, 1.19], [2.84, 11.57, 8.28], [4.85, 8.9, 7.48], [2.98, 11.4, 10.6], [12.15, 6.61, 3.9], [4.19, 0.39, 1.95], [0.83, 0.17, 1.77], [1.67, 3.61, 2.93]], "N": [[6.62, 6.19, 8.74], [10.7, 10.47, 3.23], [0.97, 0.17, 6.14], [3.52, 0.07, 5.32], [6.61, 8.52, 10.49], [6.91, 11.06, 0.94], [1.36, 0.92, 11.9], [4.98, 0.08, 2.49], [2.14, 10.98, 0.45], [4.21, 9.43, 11.79], [1.83, 9.01, 2.36], [4.43, 10.02, 1.92], [2.52, 3.46, 11.5], [2.25, 8.07, 7.33], [0.43, 3.19, 0.7], [2.62, 10.91, 7.54]], "Si": [[0.35, 6.92, 10.23], [3.04, 5.41, 5.49], [2.3, 11.66, 5.98], [6.84, 7.81, 1.21], [8.84, 10.83, 7.22], [10.51, 9.92, 1.54], [4.83, 5.42, 10.94], [3.03, 2.35, 7.97], [7.54, 12.54, 0.3], [1.92, 3.26, 9.83], [9.81, 0.48, 9.43], [9.31, 7.76, 8.71], [11.95, 6.16, 12.21], [7.58, 4.69, 2.81], [11.64, 10.55, 10.27], [2.97, 1.54, 4.54], [4.96, 5.55, 8.63], [7.56, 10.71, 3.65], [10.57, 9.6, 8.26], [11.79, 3.31, 11.99], [12.18, 3.47, 5.97], [9.74, 0.36, 1.03], [8.35, 9.43, 5.41], [12.14, 12.04, 6.78], [8.05, 9.8, 1.55], [7.95, 6.33, 12.28], [11.26, 3.52, 3.8], [6.84, 7.66, 5.46], [11.29, 11.46, 12.52], [6.96, 2.29, 10.06], [9.71, 2.63, 0.24], [0.97, 7.68, 6.19], [5.04, 9.21, 10.29], [12.04, 12.55, 9.15], [8.26, 9.1, 10.37], [10.77, 7.06, 3.51], [5.71, 11.15, 2.22], [2.72, 10.41, 2.01], [11.1, 7.69, 1.23], [6.0, 3.55, 11.78], [9.62, 11.91, 3.42], [9.71, 7.69, 11.91], [10.34, 3.51, 7.44], [10.67, 4.09, 9.76], [12.08, 9.6, 6.5], [10.57, 9.25, 4.52], [0.34, 1.61, 10.6], [0.41, 3.99, 2.24], [5.11, 9.13, 6.04], [9.22, 1.47, 7.4], [9.52, 5.1, 4.08], [0.9, 12.22, 0.38], [6.95, 1.85, 7.76], [1.51, 5.38, 8.87], [9.98, 12.48, 5.86], [7.9, 4.17, 0.55], [3.18, 6.57, 7.57], [10.64, 6.41, 10.06], [3.01, 4.98, 12.22], [8.6, 4.72, 6.29], [6.52, 3.45, 6.18], [0.91, 5.3, 6.56], [9.21, 2.42, 10.57], [7.71, 6.58, 7.42], [1.86, 2.38, 0.1], [0.99, 9.2, 10.27], [6.72, 0.09, 10.71], [6.64, 6.77, 10.42], [1.77, 9.51, 8.05], [6.39, 6.67, 3.27], [8.18, 11.34, 9.46], [4.36, 4.03, 6.94], [2.72, 10.3, 11.57], [4.7, 8.73, 0.75], [1.4, 1.9, 6.23]]}}, "density": {"method": "It's an input.", "g_per_cm3": 1.97}, "pressure": {"method": "The static pressure at that density, in r²SCAN+rVV10 by our DFT code.", "known_error": "It was within 1.5 GPa of VASP's in 19 films. It depends on the quench, and isn't a prediction of a deposited film's stress.", "gpa": -0.7}, "thermal_conductivity": {"method": "Calculated by the harmonic theory of Allen and Feldman, in r²SCAN+rVV10 without spin, by our plane-wave PAW DFT code. That relaxed the cell's atoms again at its volume, to 0.003 eV/Å, and found its force constants by perturbation theory, at 500 eV and the k-point (¼, ¼, ¼). They were interpolated to 4×4×4 wavevectors, with the long-ranged forces of the Born charges. A mode's diffusivity sums its couplings to the others by the heat flux, and we gave that sum's delta function a Gaussian's standard deviation of 1.1 meV, which is four spacings of the lower half of the modes. The modes have Bose–Einstein statistics, and the structure is frozen at every temperature. Anharmonicity, the long free paths of sound waves, any electrons' heat and a film's interfaces are left out.", "known_error": "It failed its check, and can read far too low. For 17 films of silicon nitride, silicon and carbon at room temperature, it gave a median 0.7 of the measured value, and 0.4 to 1.0 for eight in ten. It told them apart no better than one constant does. Hydrogenated silicon came out at a third of the measured value, and a bulk diamond-like carbon at under a tenth. Three carbon films read 0.8 to 1.5 at room temperature, and 0.4 to 0.9 at 100 K.", "at_300_k_w_per_m_k": 0.493, "along_x_y_and_z_at_300_k_w_per_m_k": [0.435, 0.521, 0.523], "by_temperature_w_per_m_k": {"100 K": 0.292, "150 K": 0.382, "200 K": 0.437, "250 K": 0.471, "300 K": 0.493, "400 K": 0.519, "500 K": 0.533, "600 K": 0.541}}, "dielectric_response": {"method": "Perturbation theory in r²SCAN+rVV10 by our DFT code, on a shifted 2×2×2 mesh, with the ions' part from the harmonic modes at Γ. One soft mode can dominate that part in a cell.", "known_error": "These weren't checked against measurements, and defect levels in a quenched cell's gap can inflate them. In 16 cells the electronic constant was a median 7% above that of a method in VASP, and the static one 11%.", "electronic_dielectric_constant": 9.32, "static_dielectric_constant": 11.8, "mean_born_charges_e": {"H": -0.37, "N": -2.81, "Si": 0.77}}, "run_times": ["r²SCAN+rVV10 relaxation, perturbation theory with a field and Allen–Feldman sums in our DFT code (125 atoms): 1,948 s on 16 vCPUs (AMD EPYC)."]}